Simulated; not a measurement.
{"formula": "BaMn2P2", "space_group": "I4/mmm", "property": "the elastic constants, and the bulk, shear and Young's moduli", "method": {"name": "small strains, starting from the crystal as relaxed in RPBE", "program": "our DFT code", "run_in": "RPBE", "as_run": ["Our DFT code strained the relaxed crystal, in RPBE."], "in_general": "The cell is strained slightly along each independent direction, its atoms are relaxed, and the elastic constants are read from the stresses, in the ground state's own method and magnetic order. The moduli are Hill's means for a dense polycrystal at 0 K. They say how a perfect crystal gives at first, and nothing of when it yields or breaks. Our DFT code, VASP or ABINIT gives the forces and stresses, and our own scripts fit the constants to them. Outside our DFT code they also relax the atoms, and they correct VASP's stress for its cutoff."}, "notes": ["Our DFT code strained the relaxed crystal, in RPBE."], "structure": {"cell": {"a": 4.021, "c": 13.063}, "sites": [["Ba", "2a", 0, 0, 0], ["Mn", "4d", 0, 0.5, 0.25], ["P", "4e", 0, 0, 0.3518]], "relaxed_in": "RPBE", "starting_structure": "a measured one from the Crystallography Open Database"}, "values": {"bulk_modulus_in_GPa": 48, "shear_modulus_in_GPa": 34, "Young's_modulus_in_GPa": 82}, "notes_on_the_results": {"notes": ["Elastic constants in GPa (atoms relaxed under strains of about 1%, x along a and y in the plane of a and b): C₁₁ = 113, C₁₂ = 12.8, C₁₃ = 26.1, C₃₃ = 81.7, C₄₄ = 26.6, C₆₆ = 40.1.", "A polycrystal, by Hill's mean: bulk modulus 48.5 GPa, shear modulus 33.8 GPa, Young's modulus 82.3 GPa, Poisson's ratio 0.22."]}, "run_times": {"this_calculation": ["Our DFT code, RPBE relaxation in a fixed cell for the elastic constants, 5 runs (5 atoms, 17×17×17 k-mesh, spin-polarised): from 17 s (1 step) to 6.3 min (5 steps) on 16 vCPUs, summing to 11 min."]}}